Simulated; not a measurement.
{"conductor": "MoSi2 (C11b)", "boundary": "(112)[1-10] symmetric tilt boundary", "disorientation_deg": 60, "guest": "Si in place of Mo", "series": ["The resistance that guests add to the (112)[1-10] symmetric tilt boundary of MoSi2 (C11b)", "The resistance that Si adds to conductors' grain boundaries"], "method": "Landauer transmission at zero bias between two semi-infinite perfect crystals, from plane-wave PAW DFT in our DFT code, in r²SCAN, PBEsol and LAK (the meta-GGA of Lebeda, Aschebrock and Kümmel), all on one structure. The junction's potential comes from a slab of 107 atoms, with about 25 Å or more of each crystal, k-points that span 38 Å or more, a Gaussian smearing of 0.1 eV and no search for lower electronic states. The program then solved that slab again with Fermi–Dirac occupations at 300 K, on k-points that it chose for an error of 1% in the resistance (324 inequivalent ones in r²SCAN, where the table of runs counts the first run's). Each crystal's potential comes from a bulk run of its own. The plane waves fade out smoothly around 450 eV in r²SCAN, 300 eV in PBEsol and 570 eV in LAK. The conductance per area, G, is averaged over the electrons' energies at 300 K, with the atoms at rest, and is summed over 2,005 inequivalent k-points in r²SCAN, which the program refined. With G₁ and G₂ the perfect crystals' ballistic conductances, the specific resistance is 1/G − (1/G₁ + 1/G₂)/2, a formula that takes the arriving electrons' directions to be randomised. 1 fΩ m² is 10⁻¹⁵ Ω m². Those sizes and methods are of the cell with 4.89 guests per nm². The clean boundary has the same cutoffs, in its own repeat.", "structure_found_by": "The clean boundary is flat, ordered and at 0 K. 1,605 trials on interatomic potentials, ranked by the learned potential PET-MAD, proposed its forms, at the crystal's own composition. r²SCAN relaxed the best in a periodic bicrystal, whose boundaries are about 14 Å apart, and this is the lowest that ended soundly, or the simplest that ties with it. It was then set between two perfect crystals at r²SCAN's lattice, which were held at the offset of that bicrystal's grains, and r²SCAN relaxed the 21 Å between them again, in a slab with about 7 Å or more of each. At 1.22 guests per nm², a learned potential proposed the guest's sites, r²SCAN relaxed 4 of them, and the lowest sound one was taken. Each denser cell starts from that site in a smaller repeat, with no new search, so it needn't be the lowest form at its coverage, and whether it would form wasn't calculated. Every cell was relaxed as a bicrystal with guests at one of its two boundaries, whose grains could part and slide, and then between perfect crystals as the clean one was. The guests are an ordered array, and not a random one. The dilute guest had no moment over 0.1 μB, so no cell has spin.", "tests": "On 15 ordered grain boundaries in 11 conductors, 25 Å of each crystal in the slab changed the resistance by at most 0.5%. Relaxing a region about 10 Å thicker around each of those boundaries changed its resistance by at most 2%. As a second code, SIESTA with TBtrans repeated 200 of our smaller ordered boundaries in PBEsol, on the same structures and by the same formula. Of those, 95 had a guest, and 183 were drawn at random. It gave no result on 2 more. Our DFT code's whole resistance differed from SIESTA's by a median 1.3%, and by at most 20%. In seven null tests, in which the guest was the host's own atom in a shaken supercell, the resistance came within 1.5% of the clean boundary's, and our margin for a real change is twice that. Without the refined run, what the guests add in the main method moved by a median 0.2% of the clean boundary's resistance, and by at most 3%, in 51 cells of 19 cases. A null test at copper's coherent twin was then 3.6% off, so without that run the margin is 7% at a boundary that reflects under a tenth. None of those 51 cells was of this crystal.", "lab_check": "We found no usable measurement of what a known amount of an impurity adds to a boundary's resistance. On elemental metals' clean boundaries this method missed its lab check, as in earlier studies, since real polycrystals resisted up to several times as much.", "the_dilute_site": {"about": "In r²SCAN, PBEsol and RPBE, on r²SCAN's structures, scaled to each method's lattice, at a fixed length and at 0 K. A negative energy favours the boundary over the guest's lowest such site in the bulk. That form was also relaxed in a larger cell, of 432 sites, and these energies count from there. In 20 tests, twice the area moved such an energy by about 0.04 eV on average (3 to 6% of the mean size), and by 0.2 eV at most. The lab check above isn't of these energies.", "sort": "in place of Mo", "distance_from_the_boundary's_plane_A": 0.0, "segregation_energy_eV": {"r²SCAN": -2.39, "PBEsol": -2.18, "RPBE": -2.21}}, "by_coverage": [{"guests_per_nm2": 1.22, "guests'_spacing_along_their_rows_and_between_those_A": [9.1, 9.1], "doubts": ["Some of these results are doubtful; see the notes after them."], "results": {"r²SCAN": {"specific_resistance_fOhm_m2": 22.4, "conductance_per_fOhm_m2": 0.03324, "perfect_crystal's_ballistic_conductance_per_fOhm_m2": 0.13, "percent_of_channels_reflected": 74.4, "program's_estimate_of_the_k_sum's_error_in_the_conductance_percent": 0.9}, "PBEsol": {"specific_resistance_fOhm_m2": 20.2, "conductance_per_fOhm_m2": 0.03691, "perfect_crystal's_ballistic_conductance_per_fOhm_m2": 0.144, "percent_of_channels_reflected": 74.4, "program's_estimate_of_the_k_sum's_error_in_the_conductance_percent": 1.0}, "LAK": {"specific_resistance_fOhm_m2": 24.5, "conductance_per_fOhm_m2": 0.03024, "perfect_crystal's_ballistic_conductance_per_fOhm_m2": 0.116, "percent_of_channels_reflected": 74.0, "program's_estimate_of_the_k_sum's_error_in_the_conductance_percent": 0.9}}, "clean_boundary's_specific_resistance_fOhm_m2": {"r²SCAN": 14.8, "PBEsol": 13.7, "LAK": 16.4}, "added_resistance_fOhm_m2": {"r²SCAN": 7.5, "PBEsol": 6.5, "LAK": 8.1}, "added_as_percent_of_the_clean": {"r²SCAN": 51, "PBEsol": 47, "LAK": 49}, "agreement": "All 3 methods with a value have it raise the resistance, by 47% to 51%.", "in_r²SCAN": {"guest's_neighbours_within_1.25_times_its_shortest_bonds_A": {"Si": [2.42, 2.43, 2.45, 2.45, 3.01, 3.01], "Mo": [2.43, 2.43]}, "widening_over_the_clean_boundary_A": 0.08, "grains'_slide_from_the_start_A": 0.0, "largest_change_in_a_distance_under_3.5_A_from_the_start_A": 0.02, "guest's_Bader_charge_e": "left out, as the program doubted its basins"}, "notes_on_the_results": {"doubts": ["In r²SCAN and PBEsol and LAK this cell or the clean one lacks the second, refined self-consistent run, so their difference is less sure.", "That matters more in this crystal. ", "In the transmission's longer slab r²SCAN leaves a force of 0.11 eV/Å on a relaxed atom.", "In r²SCAN, PBEsol and LAK: a crystal has few channels. "]}}, {"guests_per_nm2": 2.44, "guests'_spacing_along_their_rows_and_between_those_A": [6.4, 6.4], "doubts": ["Some of these results are doubtful; see the notes after them."], "results": {"r²SCAN": {"specific_resistance_fOhm_m2": 11.4, "conductance_per_fOhm_m2": 0.05233, "perfect_crystal's_ballistic_conductance_per_fOhm_m2": 0.13, "percent_of_channels_reflected": 59.7, "program's_estimate_of_the_k_sum's_error_in_the_conductance_percent": 1.0}, "PBEsol": {"specific_resistance_fOhm_m2": 11.1, "conductance_per_fOhm_m2": 0.05543, "perfect_crystal's_ballistic_conductance_per_fOhm_m2": 0.144, "percent_of_channels_reflected": 61.6, "program's_estimate_of_the_k_sum's_error_in_the_conductance_percent": 1.0}, "LAK": {"specific_resistance_fOhm_m2": 12.0, "conductance_per_fOhm_m2": 0.04854, "perfect_crystal's_ballistic_conductance_per_fOhm_m2": 0.116, "percent_of_channels_reflected": 58.3, "program's_estimate_of_the_k_sum's_error_in_the_conductance_percent": 1.0}}, "clean_boundary's_specific_resistance_fOhm_m2": {"r²SCAN": 14.8, "PBEsol": 13.7, "LAK": 16.4}, "added_resistance_fOhm_m2": {"r²SCAN": -3.4, "PBEsol": -2.6, "LAK": -4.4}, "added_as_percent_of_the_clean": {"r²SCAN": -23, "PBEsol": -19, "LAK": -27}, "agreement": "All 3 methods with a value have it lower the resistance, by 19% to 27%.", "in_r²SCAN": {"guest's_neighbours_within_1.25_times_its_shortest_bonds_A": {"Mo": [2.41, 2.41], "Si": [2.46, 2.47, 2.47, 2.5, 2.89]}, "widening_over_the_clean_boundary_A": 0.18, "grains'_slide_from_the_start_A": 0.04, "largest_change_in_a_distance_under_3.5_A_from_the_start_A": 0.32, "guest's_Bader_charge_e": "left out, as the program doubted its basins"}, "notes_on_the_results": {"doubts": ["In r²SCAN and PBEsol and LAK this cell or the clean one lacks the second, refined self-consistent run, so their difference is less sure.", "That matters more in this crystal. ", "In the transmission's longer slab r²SCAN leaves a force of 0.11 eV/Å on a relaxed atom.", "In r²SCAN, PBEsol and LAK: a crystal has few channels. "]}}, {"guests_per_nm2": 4.89, "guests'_spacing_along_their_rows_and_between_those_A": [4.5, 4.5], "doubts": ["Some of these results are doubtful; see the notes after them."], "results": {"r²SCAN": {"specific_resistance_fOhm_m2": 8.03, "conductance_per_fOhm_m2": 0.06363, "perfect_crystal's_ballistic_conductance_per_fOhm_m2": 0.13, "percent_of_channels_reflected": 51.1, "program's_estimate_of_the_k_sum's_error_in_the_conductance_percent": 0.6}, "PBEsol": {"specific_resistance_fOhm_m2": 7.98, "conductance_per_fOhm_m2": 0.06708, "perfect_crystal's_ballistic_conductance_per_fOhm_m2": 0.144, "percent_of_channels_reflected": 53.6, "program's_estimate_of_the_k_sum's_error_in_the_conductance_percent": 0.6}, "LAK": {"specific_resistance_fOhm_m2": 8.58, "conductance_per_fOhm_m2": 0.05821, "perfect_crystal's_ballistic_conductance_per_fOhm_m2": 0.116, "percent_of_channels_reflected": 49.9, "program's_estimate_of_the_k_sum's_error_in_the_conductance_percent": 0.6}}, "clean_boundary's_specific_resistance_fOhm_m2": {"r²SCAN": 14.8, "PBEsol": 13.6, "LAK": 16.3}, "added_resistance_fOhm_m2": {"r²SCAN": -6.7, "PBEsol": -5.6, "LAK": -7.7}, "added_as_percent_of_the_clean": {"r²SCAN": -46, "PBEsol": -41, "LAK": -47}, "agreement": "All 3 methods with a value have it lower the resistance, by 41% to 47%.", "in_r²SCAN": {"guest's_neighbours_within_1.25_times_its_shortest_bonds_A": {"Si": [2.41, 2.41, 2.65, 2.65, 2.93, 2.93], "Mo": [2.52, 2.52]}, "widening_over_the_clean_boundary_A": 0.46, "grains'_slide_from_the_start_A": 0.0, "largest_change_in_a_distance_under_3.5_A_from_the_start_A": 0.6, "guest's_Bader_charge_e": -0.05}, "notes_on_the_results": {"doubts": ["In the transmission's longer slab r²SCAN leaves a force of 0.11 eV/Å on a relaxed atom.", "In r²SCAN: the program didn't reach its target for the k-points.", "In r²SCAN, PBEsol and LAK: a crystal has few channels. "]}}], "the_boundary": {"about": "In r²SCAN, for the clean boundary in the periodic bicrystal. A bond joins unlike atoms within 3.28 Å. An atom is disturbed if its neighbours lie, as a root mean square, over a tenth of the shortest bond from their places in either grain.", "lattice_constants_A": [3.202, 3.202, 7.818], "energy_J_m2": 1.623, "excess_volume_A3_per_A2": 0.39, "repeat's_area_A2": 20.5, "the_boundary's_plane_is": "a mirror", "disturbed_atoms_per_nm2": 34.2, "net_bonds_missing_per_nm2": 9.8, "shortest_distances_A": {"bicrystal": {"Mo–Mo": 3.16, "Mo–Si": 2.44, "Si–Si": 2.26}, "bulk": {"Mo–Mo": 3.2, "Mo–Si": 2.6, "Si–Si": 2.58}}}, "structure_at_4.89_guests_per_nm2": {"guest's_place_among_the_atoms_between_counted_from_0": 15, "repeat_in_the_plane_A": [[4.528, 0.0, 0.0], [0.0, 4.5174, 0.0]], "lower_crystal": {"fills_the_heights_below_A": 3.788, "vectors_A": [[0.0, 4.5174, 0.0], [-4.528, 0.0, 0.0], [2.264, 1.1347, 1.9591]], "atoms_A": [["Mo", 3.417, 3.976, 6.07], ["Si", 3.417, 1.708, 7.383], ["Si", 3.417, -0.521, 8.674]]}, "atoms_between_A": [["Mo", 1.153, 2.839, 4.109], ["Si", 3.417, 1.722, 4.751], ["Si", 1.153, 0.57, 5.424], ["Mo", 3.417, 3.972, 6.072], ["Si", 1.154, 2.856, 6.711], ["Si", 3.417, 1.704, 7.386], ["Mo", 1.152, 0.586, 8.019], ["Si", 3.422, 3.995, 8.698], ["Si", 1.162, 2.826, 9.324], ["Mo", 3.416, 1.72, 9.989], ["Si", 1.163, 0.569, 10.602], ["Si", 3.405, 4.001, 11.39], ["Mo", 1.154, 2.806, 11.925], ["Si", 3.43, 1.831, 12.652], ["Si", 0.709, 0.427, 13.155], ["Si", 1.841, 2.51, 14.33], ["Si", 0.711, 0.425, 15.506], ["Si", 3.432, 1.829, 16.009], ["Mo", 1.158, 2.803, 16.736], ["Si", 3.408, 3.999, 17.272], ["Si", 1.167, 0.566, 18.059], ["Mo", 3.42, 1.717, 18.672], ["Si", 1.166, 2.823, 19.338], ["Si", 3.426, 3.992, 19.964], ["Mo", 1.157, 0.583, 20.642], ["Si", 3.422, 1.701, 21.276], ["Si", 1.159, 2.853, 21.951], ["Mo", 3.422, 3.969, 22.589], ["Si", 1.158, 0.566, 23.238], ["Si", 3.422, 1.719, 23.911], ["Mo", 1.158, 2.836, 24.552]], "upper_crystal": {"fills_the_heights_above_A": 24.874, "vectors_A": [[0.0, -4.5174, 0.0], [4.528, 0.0, 0.0], [-2.264, -1.1347, 1.9591]], "atoms_A": [["Mo", 3.422, -2.792, 18.674], ["Si", 3.422, -0.524, 19.987], ["Si", 3.422, 1.705, 21.278]]}}, "run_times": ["r²SCAN relaxation between two leads, in our DFT code (53 atoms): 12 s on one H200.", "r²SCAN relaxation of a bicrystal and its third vector, in our DFT code, 2 runs (84 to 168 atoms): 74 to 154 s each on 32 vCPUs (AMD EPYC).", "r²SCAN relaxation of a bicrystal and its third vector, in our DFT code, 2 runs (84 to 168 atoms): 9 to 12 s each on one H200.", "r²SCAN relaxation between two leads, in our DFT code, 3 runs (53 to 212 atoms): 41 to 763 s each on 32 vCPUs (AMD EPYC, Intel Xeon).", "r²SCAN transmission in our DFT code, 3 runs (107 to 428 atoms): 276 to 895 s each on one H100.", "PBEsol transmission in our DFT code, 4 runs (107 to 428 atoms): 87 to 627 s each on one H100.", "LAK transmission in our DFT code, 3 runs (107 to 428 atoms): 340 to 1,820 s each on one H100.", "r²SCAN transmission in our DFT code (107 atoms): 742 s on 32 vCPUs (Intel Xeon).", "PBEsol transmission in our DFT code (107 atoms): 229 s on 32 vCPUs (AMD EPYC).", "LAK transmission in our DFT code (107 atoms): 1,507 s on 32 vCPUs (Intel Xeon).", "r²SCAN relaxation of a bicrystal and its third vector, in our DFT code, 2 runs (42 atoms): 14 to 60 s each on 16 vCPUs (AMD EPYC).", "r²SCAN transmission in our DFT code (107 atoms): 157 s on one H200.", "LAK transmission in our DFT code (107 atoms): 167 s on one H200."]}